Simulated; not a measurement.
{"material": "amorphous Ti₈₄Te₁₆ oxide", "family": "optical oxide films and glasses", "design": {"base": "Ti", "second": "Te", "second_percent": 16, "third": null, "third_percent": 0, "fourth": null, "fourth_percent": 0}, "nominal_atomic_percent": {"O": 66.67, "Te": 5.33, "Ti": 28.0}, "method": "One cell of this glass, which learned potentials quenched from the melt and DFT then relaxed. One cell's values scatter about the glass's. Springs kept the hot anions from pairing. So fast a quench leaves more disorder than a real glass has, and the composition may really crystallise or unmix. VASP then calculated the cells in r²SCAN+rVV10 at one k-point, without spin. A learned potential proposes how the ions follow a strain or a field, and directions in which it slides are pinned. That can leave one cell's modulus a fifth too high. The moduli are Voigt's averages, an upper bound. Neighbours are counted within 1.32 times the cation's usual distance to its three nearest anions, and their means are over the cations. The mean bond length averages each kind of bond's median. The formation energy is from the elements' crystals and molecules, with no correction. The electrons' responses are plain r²SCAN's. The spectrum is of independent electrons on a finer mesh, with the empty bands raised by HSE06's shift. Tauc's line is fitted where α is 30,000 to 200,000 per cm, and no gap is given where it ends well below the cells' lowest transitions. The index is at 633 nm, from ε∞ in a finite field, with that spectrum's dispersion.", "check_against_measurements": {"summary": "Against measurements on dense films and bulk glasses of oxides and oxynitrides, this method's mean error, and its root-mean-square error in a change, were: density 1% low and 5% (45 cases); Young's modulus 18% low and 21% (29 cases); index 1% high and 3% (34 cases); dielectric constant κ 3% low and 37% (76 cases); Tauc gap 13% low and 23% (31 cases, and 1 with no value). Over amorphous materials of all sorts, they were 1% high and 2% for 50 bond lengths, and 1% high and 13% for 53 coordination numbers. No formation energy or thermal conductivity was compared.", "properties": {"density": {"bar": "met", "least_change_taken_as_resolved": "12%"}, "Young's modulus": {"bar": "missed, with an error in a change of 21% (23% among films), against a bar of 11% and 64% for predicting no change", "least_change_taken_as_resolved": "26%"}, "refractive index": {"bar": "missed, with an error in a change of 4.1% among films, against a bar of 3.5% and 19% for predicting no change", "least_change_taken_as_resolved": "7%"}, "dielectric constant κ": {"bar": "missed, with an error in a change of 37% (45% among films), against a bar of 15% and 90% for predicting no change", "least_change_taken_as_resolved": "57%"}, "Tauc gap": {"bar": "missed, with an error in a change of 23%, against a bar of 9% and 39% for predicting no change", "least_change_taken_as_resolved": "26%"}, "mean bond length": {"bar": "missed, with an error in a change of 2.7% among films, against a bar of 2% and 22% for predicting no change", "least_change_taken_as_resolved": "4%"}, "mean coordination number": {"bar": "missed, with an error in a change of 13% (15% among films), against a bar of 10% and 69% for predicting no change", "least_change_taken_as_resolved": "17%"}}}, "atoms_in_the_cell": {"O": 66, "Te": 5, "Ti": 28}, "density_g_per_cm3": 4.111, "youngs_modulus_gpa": 98.336, "mean_coordination": 5.242, "mean_bond_length_angstrom": 1.924, "formation_energy_ev_per_atom": -2.965, "bulk_modulus_gpa": 83.38, "shear_modulus_gpa": 37.722, "failures": [], "structure_from_the_learned_potential": {"cubic_cell_side_angstrom": 10.686, "positions_angstrom": {"O": [[7.252, 2.565, 3.087], [9.742, 3.782, 9.692], [9.226, 3.972, 4.058], [2.166, 9.292, 2.003], [4.345, 7.049, 2.348], [8.634, 1.661, 0.284], [3.323, 0.919, 0.847], [1.951, 4.796, 9.634], [6.925, 4.867, 4.936], [0.069, 1.986, 5.563], [1.203, 1.24, 2.582], [6.512, 8.458, 2.55], [4.573, 9.109, 0.822], [9.263, 9.862, 9.479], [1.982, 8.421, 8.137], [8.573, 10.353, 2.524], [0.147, 10.003, 4.423], [8.607, 10.52, 6.878], [7.689, 5.308, 7.371], [7.946, 4.4, 1.158], [0.444, 6.001, 8.227], [3.71, 1.261, 3.572], [3.815, 0.315, 8.28], [5.646, 7.093, 5.173], [2.081, 6.266, 2.165], [4.367, 9.303, 6.135], [5.029, 4.226, 6.834], [4.23, 9.526, 3.749], [10.325, 8.097, 2.572], [6.397, 10.165, 7.611], [3.806, 2.721, 9.534], [0.784, 3.948, 2.881], [5.91, 2.826, 0.482], [9.446, 6.427, 5.656], [7.704, 7.569, 7.17], [3.145, 3.488, 2.173], [3.09, 7.201, 10.248], [10.271, 5.677, 1.253], [5.285, 6.783, 7.757], [6.801, 8.407, 9.314], [5.794, 4.842, 2.483], [8.396, 8.228, 0.914], [2.933, 6.056, 7.18], [7.782, 2.701, 6.659], [6.381, 2.082, 8.524], [1.434, 2.605, 7.968], [6.328, 4.668, 9.308], [5.305, 1.547, 6.072], [8.184, 6.365, 3.314], [6.266, 6.617, 0.127], [8.483, 1.216, 4.915], [10.65, 10.497, 1.015], [1.255, 2.588, 0.198], [5.832, 0.508, 2.216], [4.162, 4.931, 0.563], [0.522, 10.6, 7.246], [9.934, 8.282, 7.674], [6.967, 10.231, 0.21], [0.424, 7.964, 10.213], [3.712, 5.235, 4.493], [1.452, 0.107, 9.509], [8.773, 6.509, 9.431], [2.655, 0.847, 5.981], [7.786, 8.442, 4.675], [10.069, 4.211, 6.985], [6.368, 10.548, 4.736]], "Te": [[9.482, 3.29, 0.82], [0.426, 5.794, 2.981], [2.138, 2.568, 3.564], [5.271, 1.526, 9.972], [4.675, 9.301, 7.987]], "Ti": [[8.697, 10.521, 0.484], [3.141, 7.804, 1.242], [8.167, 9.161, 8.069], [7.485, 4.375, 3.301], [4.207, 10.595, 2.151], [0.487, 9.733, 2.633], [4.426, 5.801, 6.213], [6.353, 8.456, 0.549], [0.46, 9.241, 8.755], [9.332, 3.125, 5.603], [2.875, 3.688, 0.07], [2.031, 0.939, 7.725], [6.024, 4.697, 0.523], [5.792, 8.681, 4.287], [0.456, 4.045, 8.513], [9.679, 7.113, 0.162], [6.555, 3.797, 7.662], [7.635, 6.553, 5.338], [4.192, 0.391, 5.183], [2.16, 6.667, 8.717], [9.442, 6.357, 7.447], [8.385, 8.142, 2.953], [10.115, 0.289, 5.728], [6.738, 6.545, 8.77], [3.993, 5.287, 2.718], [1.524, 0.863, 0.529], [7.345, 0.793, 3.333], [7.006, 0.95, 6.367]]}}, "structure_relaxed_by_dft": {"cubic_cell_side_angstrom": 10.702, "positions_angstrom": {"O": [[7.359, 2.587, 3.047], [9.753, 3.8, 9.736], [9.247, 4.018, 4.122], [2.165, 9.269, 2.027], [4.37, 7.041, 2.32], [8.628, 1.669, 0.274], [3.314, 0.893, 0.845], [1.98, 4.801, 9.617], [6.888, 4.884, 4.934], [0.073, 1.994, 5.597], [1.21, 1.248, 2.567], [6.522, 8.46, 2.572], [4.583, 9.119, 0.84], [9.264, 9.891, 9.502], [1.962, 8.417, 8.165], [8.572, 10.375, 2.528], [0.147, 10.058, 4.435], [8.609, 10.551, 6.906], [7.68, 5.334, 7.323], [7.971, 4.425, 1.143], [0.46, 6.016, 8.251], [3.694, 1.252, 3.569], [3.794, 0.279, 8.305], [5.639, 7.114, 5.193], [2.099, 6.234, 2.122], [4.405, 9.343, 6.141], [5.005, 4.227, 6.84], [4.264, 9.552, 3.741], [10.324, 8.125, 2.616], [6.395, 10.187, 7.652], [3.832, 2.712, 9.55], [0.781, 3.941, 2.84], [5.946, 2.823, 0.46], [9.447, 6.458, 5.677], [7.687, 7.59, 7.187], [3.16, 3.47, 2.172], [3.1, 7.2, 10.245], [10.299, 5.694, 1.256], [5.259, 6.767, 7.786], [6.815, 8.419, 9.341], [5.825, 4.839, 2.462], [8.405, 8.23, 0.932], [2.904, 6.078, 7.097], [7.761, 2.724, 6.636], [6.389, 2.092, 8.51], [1.421, 2.604, 8.002], [6.372, 4.671, 9.303], [5.304, 1.544, 6.089], [8.2, 6.357, 3.308], [6.27, 6.619, 0.12], [8.497, 1.226, 4.938], [10.665, 10.499, 1.028], [1.263, 2.604, 0.184], [5.848, 0.539, 2.246], [4.191, 4.92, 0.551], [0.518, 10.604, 7.266], [9.922, 8.299, 7.714], [6.978, 10.231, 0.24], [0.387, 7.991, 10.261], [3.745, 5.234, 4.466], [1.429, 0.105, 9.528], [8.775, 6.51, 9.417], [2.656, 0.849, 6.001], [7.799, 8.437, 4.703], [10.068, 4.231, 7.042], [6.403, 10.575, 4.756]], "Te": [[9.476, 3.283, 0.829], [0.459, 5.783, 2.962], [2.144, 2.57, 3.548], [5.306, 1.541, 9.968], [4.688, 9.321, 7.998]], "Ti": [[8.71, 10.542, 0.497], [3.145, 7.797, 1.23], [8.175, 9.183, 8.097], [7.503, 4.413, 3.315], [4.234, 10.606, 2.149], [0.493, 9.744, 2.647], [4.424, 5.799, 6.178], [6.365, 8.455, 0.575], [0.452, 9.248, 8.8], [9.349, 3.137, 5.645], [2.891, 3.697, 0.056], [2.015, 0.928, 7.741], [6.068, 4.703, 0.496], [5.816, 8.715, 4.331], [0.462, 4.045, 8.557], [9.664, 7.104, 0.153], [6.546, 3.815, 7.648], [7.629, 6.559, 5.396], [4.19, 0.401, 5.192], [2.198, 6.657, 8.688], [9.466, 6.354, 7.472], [8.394, 8.134, 2.975], [10.122, 0.3, 5.752], [6.734, 6.566, 8.763], [4.02, 5.285, 2.684], [1.519, 0.873, 0.535], [7.372, 0.816, 3.336], [7.017, 0.953, 6.376]]}}, "run_times": ["melt and quench on the learned potential PET-MAD-S 1.6 (with VASP's single points, to correct its pressure), 6 runs (99 to 102 atoms): 6,008 to 6,416 s each on 4 vCPUs (AMD EPYC).", "r²SCAN+rVV10 relaxation in VASP, 6 runs (99 to 102 atoms): 1,120 to 1,719 s each on 16 vCPUs (AMD EPYC, Intel Xeon).", "r²SCAN response to a field in VASP, 4 runs (99 to 102 atoms): 1,693 to 2,432 s each on 16 vCPUs (AMD EPYC).", "r²SCAN+rVV10 force constants in VASP, 4 runs (99 to 102 atoms): 507 to 898 s each on 16 vCPUs (AMD EPYC).", "r²SCAN+rVV10 elastic constants in VASP, 6 runs (99 to 102 atoms): 901 to 1,872 s each on 16 vCPUs (AMD EPYC).", "HSE06 levels in VASP, 4 runs (99 to 102 atoms): 184 to 303 s each on 16 vCPUs (AMD EPYC, Intel Xeon).", "r²SCAN optical spectrum in VASP, 4 runs (99 to 102 atoms): 750 to 967 s each on 16 vCPUs (AMD EPYC)."]}